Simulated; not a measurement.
{"formula": "Ba3Pt2Zn4", "space_group": "C2/m", "property": "optical response and colour of a metal", "method": {"name": "r²SCAN", "program": "dft", "known_error": "In our tests on 21 metals, its reflectance near 633 nm missed the measured one by 4 percentage points in the median, but by 19 to 28 in copper, TiN and AuAl₂, and in an earlier test by 38 in VN."}, "notes": ["The spectrum is that of independent particles, without local fields or spin–orbit coupling. The free electrons' damping isn't calculated, but taken as 0.1 eV. The transitions between bands are smeared by 0.1 eV, and their lifetimes, which would smooth peaks and dips, are left out.", "A reflectance is a flat surface's at normal incidence, and the colour is that of its mirror reflection in daylight. They and ε are means over polarisations. The film is free-standing and has that mean ε, and the sunlight is AM1.5G. The sphere is far smaller than the wavelength, and a value for a range is a mean over photon energy.", "The lowest plasmon is taken as the first energy at which ε₁ rises through zero with an ε₂ under 2, or under 5 if that zero is sharp. The strongest peak of energy loss can lie far higher."], "values": {"unscreened_plasma_energy_of_free_electrons_eV": 3.81, "least_unscreened_plasma_energy_over_polarisations_eV": 3.25, "polarisation_of_plasmon_and_onset": "in the direction in which the crystal conducts best", "lowest_plasmon_eV": 6.33, "interband_onset_eV": null, "reflectance_percent": {"450 nm": 43, "550 nm": 52, "633 nm": 56, "650 nm": 57}, "permittivity_at_633_nm": {"ε1": -6.7, "ε2": 12}, "interband_ε2": {"0.5 eV": 54, "0.75 eV": 29, "1 eV": 23, "1.25 eV": 22, "1.5 eV": 16, "2 eV": 11, "3 eV": 7.1, "5 eV": 3.0}, "plasmonic_quality_−ε1/ε2_at_633_nm": 0.57, "colour_CIELAB": {"L*": 77, "a*": 0, "b*": 10, "C*": 10}, "sunlight_absorbed_by_an_opaque_piece_percent": 41, "daylight_through_a_10_nm_film_percent": 41, "width_of_hyperbolic_range_eV": 0.0, "absorption_of_a_small_sphere_in_water_um2_per_um3": {"400 to 700 nm": 27, "700 to 1350 nm": 8.3}, "mean_interband_ε2_from_800_to_2500_nm": 26}, "structure": {"cell": {"a": 12.167, "b": 4.425, "c": 9.125, "beta": 101.08}, "sites": [["Ba", "2a", 0, 0, 0], ["Ba", "4i", 0.33, 0, 0.343], ["Pt", "4i", 0.3866, 0, 0.7255], ["Zn", "4i", 0.0538, 0, 0.3781], ["Zn", "4i", 0.2781, 0, 0.9382]], "relaxed_in": "r²SCAN", "starting_structure": "a calculated one from the Alexandria database"}, "ground_state": {"method": "r²SCAN", "program": "dft", "energy_above_hull_meV_per_atom": 37, "magnetic_order": "none"}, "notes_on_the_results": {"notes": ["The free electrons' plasma energy is 3.81 eV (4.2 along b, 3.9 at 33° from a and 3.2 at 44° from c). The plasmon is given for light polarised in the direction in which the crystal conducts best. With the transitions between bands, the lowest plasmon lies at 6.33 eV, where that polarisation's ε₁ rises through zero and ε₂, with the free electrons' part, is 1.8.", "Up to 8 eV, the mean ε₂ of the transitions between bands has a local peak of 3.6 at 6.0 eV. For light polarised in the direction in which the crystal conducts best, the ε₂ of the transitions between bands is already over 1 at 0.3 eV, the lowest energy that is looked at, so no onset is given. A clear window, in which it stays under 1 just above the plasmon, is looked for only where the plasmon lies under 5 eV.", "At 633 nm, by axis, ε is −10 + 12i at 34° from c, −9.7 + 16i along b and −0.34 + 6.9i at 45° from a. Depending on the polarisation, the reflectance runs from 37 to 66%, a contrast of 29 points.", "The absorption of a small sphere of it in water has no strong, clear peak between 0.5 and 5 eV, but rises to 126 μm² per μm³ by 5 eV. The sphere's plasmon needs ε₁ near −3.5 and a small ε₂.", "From 2.03 eV to 4.15 eV, ε₁ is negative for one polarisation and positive for another, and that is the widest of several such stretches. But to count as hyperbolic it has to be larger in size than ε₂ in both, and no such range is 0.05 eV wide. Within that stretch it comes nearest at 3.69 eV, where ε is −3.1 + 6.8i along b and 2.8 + 6.1i at 39° from a."]}, "run_times": {"this_property": ["r²SCAN single point with independent-particle optics (9 atoms, 240 k-points, 151 bands, k·p interpolation between the k-points): 3.3 min on 4 vCPUs (AMD EPYC)."]}}